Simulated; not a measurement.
{"property": "adsorption energy", "adsorbate": "AlMe2Cl", "adsorbate_name": "chlorodimethylaluminium", "adsorbate_formula": "C2H6AlCl", "surface": "bare TiN(100)", "series": ["Adsorption of the methylaluminium chlorides on bare TiN(100), changing the number of Cl", "Adsorption of compounds of Al on bare TiN(100), changing the ligands", "Adsorption of AlMe2Cl on the bare (100) faces of cubic nitrides and carbides, changing the compound", "Adsorption of AlMe2Cl on the metals, nitrides and oxides that meet in selective deposition, changing the surface"], "definition": "The energy of the slab with one adsorbate, less those of the relaxed clean slab and the free adsorbate, so that a negative one means binding. It has no zero-point, thermal or spin–orbit term.", "method": "Plane-wave PAW DFT, with a dipole correction and Gaussian smearing of 0.2 eV, extrapolated to none. r²SCAN+rVV10 relaxed the slabs at a cutoff of 570 eV with a shifted 2×2 mesh, and their energies are single points with a Γ-centred 3×3 mesh. rev-vdW-DF2 and vdW-DF2 each relaxed the lowest structure and its references again, with no search of its own (so a looser form may be lower in it) and with the slab scaled to its own lattice, at 510 eV (570 for vdW-DF2). The free adsorbate is in a box, at Γ with 0.01 eV of smearing, relaxed from a conformer that the learned potential OrbMol chose. The DFT code's cutoffs are the middle of a smooth edge, and its single points have its search for lower electronic states. The slab's runs have no spin.", "slab": "The slab was cut from the bulk crystal, with 4 atomic layers. The lowest 2 are held at the bulk's places. Its cell has 52 Ti and 52 N, and one adsorbate on one side, which is 0.86 per nm².", "search": "The learned potential PET-MAD with D3 and another learned potential proposed poses from 240 starts and 72 further moves. DFT took a few steps in 6 trials, and went on to relax 3. The search was for the whole molecule, and didn't look for its reactions, whose products may lie much lower. Starts were put in contact, so a barrier may lie between the gas and a structure here.", "known_errors": "Against 5 measured energies of small molecules on RuO₂, IrO₂ and TiN, r²SCAN+rVV10 failed our check. It missed them by 0.47 eV on average (41% of their mean), mostly binding too strongly. The other methods' errors in the energies were 31% in rev-vdW-DF2, 17% in vdW-DF2 and 36% in RPBE. None of those adsorbates had Al or Cl. Against the RPA on its own structures, on Cu, Ru, Mo and TiN, r²SCAN+rVV10 bound molecules more strongly by 0.42 eV on average (44%, in 38 cases), and atoms and radicals by 0.45 eV (12%, in 17). rev-vdW-DF2 did so by 21% and 13%. In 70 random cases, two searches that were at least as thorough as this one differed by over 0.05 eV in five (by up to 1.2 eV, or about 50%), and in a sixth only one of them found a minimum with the molecule whole. So a lower structure is missed in a few per cent or more. In 25 cases, 1.3 to 2 times the area moved the energy by 0.02 eV on average (1%), and 0.19 at most. On ten metallic faces two more held layers moved CO's and O's energies by 0.06 eV on average (2%), and by 0.13 at most. ", "notes": ["The energies count from a single molecule, but its vapour can be largely dimers or larger clusters, from which it would bind less strongly."], "adsorption_energy_eV": {"r²SCAN+rVV10": -2.4, "rev-vdW-DF2": -2.05, "vdW-DF2": -1.63}, "agreement": "The 3 functionals agree on the sign. They span 0.77 eV, or 32% of r²SCAN+rVV10's value.", "the_same_from_half_of_[AlMe2Cl]2_eV": {"r²SCAN+rVV10": -1.68, "rev-vdW-DF2": -1.4, "vdW-DF2": -1.11}, "log10_of_the_desorption_rate_per_s": {"about": "Only an estimate, which takes the binding energy for the barrier. Its prefactor of 1e16 per second is assumed, and could be off by two or three powers of ten. Each 0.1 eV of error in the energy is about another, and r²SCAN+rVV10 mostly binds too strongly, so the true rate is probably higher, and may lie outside the range. A reaction may come first.", "150 °C": {"r²SCAN+rVV10": -13, "range_over_the_functionals": [-13, -3]}, "300 °C": {"r²SCAN+rVV10": -5, "range_over_the_functionals": [-5, 2]}}, "in_r²SCAN+rVV10": {"geometry": {"about": "A bond here is a distance within 0.4 Å of the sum of two covalent radii, or 0.3 Å with H.", "binding": "Its Al is bonded to 1 N of the surface; its Cl is bonded to 1 Ti of the surface; 1 of its C is bonded to 1 Ti of the surface.", "bonds_to_the_surface": {"adsorbate Al (which had bonds to 2 C and 1 Cl) to surface N (which had bonds to 5 Ti)": {"ang": [1.92], "bond_index_ICOBI": [0.61]}, "adsorbate Cl (which had bonds to 1 Al) to surface Ti (which had 5 N among its neighbours)": {"ang": [2.63], "bond_index_ICOBI": [0.26]}, "adsorbate C (which had bonds to 1 Al and 3 H) to surface Ti (which had 5 N among its neighbours)": {"ang": [2.65], "bond_index_ICOBI": [0.13]}}, "height_of_its_lowest_Al_over_the_outermost_N_and_Ti_ang": 2.1, "its_most_changed_bonds_free_and_adsorbed_ang": {"Al–Cl": [[2.112, 2.229]], "Al–C": [[1.937, 1.994], [1.937, 1.965]]}, "angles_free_and_adsorbed_deg": {"at its bonded Al": [[116.4, 116.5, 127.1], [104.6, 112.1, 112.6]]}, "largest_move_in_the_slab_but_for_H_ang": {"N": 0.13}, "shortest_distance_to_its_periodic_images_ang": 5.59}, "parts_of_the_energy_eV": {"straining_the_slab": 0.31, "straining_the_adsorbate": 0.79, "between_its_periodic_images_without_the_slab": 0.0, "joining_the_two_in_those_shapes": -3.5}, "rVV10's_term_within_the_whole_eV": -0.49, "bader_charges_e": {"net_on_the_adsorbate's_atoms": 0.01, "at_its_closest_bonds_before_and_after": {"adsorbate Al (which had bonds to 2 C and 1 Cl)": [2.36, 2.42], "surface N (which had bonds to 5 Ti)": [-1.78, -2.06], "adsorbate Cl (which had bonds to 1 Al)": [-0.85, -0.84], "adsorbate C (which had bonds to 1 Al and 3 H)": [-0.77, -0.77]}}, "dipole_of_the_free_adsorbate_debye": 2.09, "work_function_clean_and_covered_eV": [2.78, 3.28], "d_band_centre_of_the_clean_site_from_the_fermi_level_eV": {"Ti": 0.83}, "structure": {"about": "In Å, from the slab's nearest atom, with z along the outward normal.", "cell_ang": [[10.77, 0.0, 0.0], [0.0, 10.77, 0.0], [0.0, 0.0, 27.0]], "adsorbate": ["Al -0.26 -0.02 1.90", "C -2.07 -0.66 2.42", "H -3.04 -0.51 1.93", "H -2.18 -0.09 3.36", "H -2.01 -1.72 2.68", "C 1.18 -1.00 2.81", "H 1.01 -0.97 3.89", "H 2.18 -0.59 2.64", "H 1.24 -2.06 2.54", "Cl -0.26 2.15 2.42"], "nearest_atoms_of_the_slab": ["N 0.00 0.00 0.00", "Ti -2.15 -0.42 -0.21", "N -4.17 -0.83 -0.15", "Ti -0.42 2.16 -0.21", "Ti 0.43 -2.14 -0.28", "N -1.66 -2.50 -0.15", "N 2.49 -1.66 -0.16", "N -2.51 1.67 -0.15", "Ti 2.13 0.42 -0.28", "Ti -4.58 1.26 -0.29", "N 1.67 2.50 -0.17", "N -0.84 4.17 -0.15", "Ti -3.73 -2.92 -0.29", "N 0.83 -4.14 -0.13", "N 4.14 0.83 -0.13", "Ti 2.91 -3.72 -0.29", "Ti 4.56 -1.25 -0.29"]}}, "as_the_other_functionals_relaxed_it": {"rev-vdW-DF2": {"lattice_longer_by_percent": 0.1, "binding": "Its Cl is bonded to 1 Ti of the surface; its Al is bonded to 1 N of the surface; 1 of its C is bonded to 1 Ti of the surface.", "bond_from_its_Cl_to_Ti_ang": 2.62}, "vdW-DF2": {"lattice_longer_by_percent": 2.5, "binding": "Its Cl is bonded to 1 Ti of the surface; its Al is bonded to 1 N of the surface.", "bond_from_its_Cl_to_Ti_ang": 2.65}}, "orbital_levels_from_the_vacuum_eV": {"about": "An empty level within 1.2 eV of the vacuum is left out.", "r²SCAN+rVV10": {"free_adsorbate": {"highest_filled": -6.88}}}, "runs_below": "They are those on the slab with its adsorbate, and any that ran out of memory. The references' had like inputs, and are left out with their warnings. The first steps were stopped after six on purpose, which the DFT code can call a failure.", "run_times": ["relaxations with a learned potential, and not DFT, 2 runs (114 atoms): 2 to 39 s each on one shared H100.", "anneals by molecular dynamics, and relaxations with a learned potential, and not DFT (114 atoms): 45 s on one shared H100.", "search for poses with the learned potential PET-MAD-S 1.6.0 and D3 (114 atoms): 1,035 s on 16 vCPUs (AMD EPYC).", "r²SCAN+rVV10 first steps from several poses in the DFT code, 2 runs (114 atoms): 433 to 824 s each on 8 vCPUs (AMD EPYC).", "r²SCAN+rVV10 relaxation, 2 runs (114 atoms): 295 to 534 s each on 8 vCPUs (AMD EPYC).", "r²SCAN+rVV10 single point (114 atoms): 410 s on 16 vCPUs (AMD EPYC).", "run in the DFT code that needed more memory, 2 runs: 62 to 362 s each on 8 vCPUs (AMD EPYC).", "rev-vdW-DF2 relaxation (114 atoms): 296 s on 8 vCPUs (AMD EPYC).", "rev-vdW-DF2 single point (114 atoms): 59 s on 16 vCPUs (AMD EPYC).", "vdW-DF2 relaxation (114 atoms): 352 s on 8 vCPUs (AMD EPYC).", "vdW-DF2 single point (114 atoms): 67 s on 16 vCPUs (AMD EPYC)."]}